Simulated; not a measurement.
{"formula": "Ag3PS4", "space_group": "P-43n", "property": "phonon spectrum", "method": {"name": "harmonic phonons by finite displacements in r²SCAN", "program": "Our DFT code for the forces and phonopy 4.13 for the interpolation, with our own scripts for the force constants and sums", "known_error": "In our tests of r²SCAN, 11 of 136 crystals with a measured structure had an imaginary mode, and in 7 crystals whose lowest mode was at 20i to 73i cm⁻¹, VASP's lay within 9 cm⁻¹ of it."}, "notes": ["The force constants are from frozen waves at 4 distinct wavevectors, on a superlattice that is at least 13 Å across.", "The LO–TO splitting is from Born charges and ε∞ found by perturbation theory in our DFT code with r²SCAN.", "The zone's boundary is listed only where a wave doubles the cell.", "The dispersion's lines are in the reciprocal axes of the conventional cell, and run from Γ up to the wave that doubles the primitive cell. A point with * is interpolated, which is least sure for the lowest branches, and can make a real mode imaginary. At ζ = 0 the longitudinal modes have their shift for that direction. A mode with * that lies below the lowest calculated one may be the interpolation's own error.", "A negative frequency is an imaginary one.", "The remaining notes are on the crystal's structure and ground state.", "r²SCAN puts Cu's and Ag's filled d levels too high, so such a compound's gap is typically 0.6 to 1.1 eV too narrow, and can close."], "caution": "Some of these results are doubtful; see the notes after them.", "structure": {"cell": {"a": 6.926}, "sites": [["Ag", "6c", 0.25, 0.5, 0], ["P", "2a", 0, 0, 0], ["S", "8e", 0.1718, 0.1718, 0.1718]], "relaxed_in": "r²SCAN", "starting_structure": "a calculated one from the Open Quantum Materials Database"}, "values": {"has_imaginary_modes": true, "most_imaginary_frequency_cm-1": -9, "most_imaginary_at": "Γ", "highest_frequency_cm-1": 526, "optical_frequencies_at_gamma_cm-1": [-9, -9, 27, 35, 35, 35, 42, 42, 42, 67, 67, 67, 69, 69, 69, 98, 98, 98, 147, 147, 147, 181, 181, 181, 190, 190, 190, 215, 215, 240, 240, 268, 268, 268, 276, 276, 276, 399, 406, 496, 496, 496, 526, 526, 526], "frequencies_at_zone_boundary_cm-1": {"M": [4, 22, 22, 22, 22, 32, 32, 32, 34, 34, 54, 54, 57, 59, 59, 77, 82, 84, 87, 87, 114, 152, 152, 163, 171, 173, 179, 180, 180, 186, 230, 230, 238, 238, 256, 261, 268, 268, 282, 283, 406, 406, 501, 506, 513, 513, 515, 522], "X": [8, 8, 25, 25, 27, 27, 28, 28, 37, 37, 46, 46, 64, 64, 74, 74, 81, 81, 130, 130, 135, 135, 150, 150, 150, 150, 172, 172, 185, 185, 230, 230, 237, 237, 270, 270, 273, 273, 275, 275, 405, 405, 507, 507, 513, 513, 524, 524], "R": [23, 23, 23, 23, 23, 23, 48, 48, 48, 48, 48, 48, 55, 55, 55, 55, 98, 98, 121, 121, 121, 121, 121, 121, 178, 178, 178, 178, 178, 178, 236, 236, 236, 236, 272, 272, 272, 272, 272, 272, 407, 407, 511, 511, 511, 511, 511, 511]}, "dispersion_cm-1": {"(ζ, 0, 0)": {"ζ = 0": [-9, -9, 0, 0, 0, 27, 35, 35, 38, 42, 42, 42, 67, 67, 67, 69, 69, 70, 98, 98, 113, 147, 147, 152, 181, 181, 181, 190, 190, 190, 215, 215, 240, 240, 267, 267, 267, 276, 276, 280, 399, 406, 496, 496, 524, 526, 526, 526], "ζ = 1/12*": [-9, -8, 7, 7, 15, 26, 34, 34, 39, 41, 41, 44, 61, 61, 67, 70, 73, 73, 101, 101, 114, 147, 147, 150, 180, 181, 181, 187, 189, 189, 216, 217, 240, 240, 268, 268, 268, 276, 276, 280, 399, 406, 497, 497, 524, 526, 526, 526], "ζ = 1/4*": [-6, 5, 20, 20, 21, 30, 32, 32, 39, 39, 50, 50, 50, 54, 68, 71, 78, 78, 115, 115, 121, 140, 150, 150, 166, 175, 176, 176, 188, 188, 223, 224, 239, 239, 268, 268, 270, 275, 275, 279, 401, 406, 500, 500, 521, 521, 524, 526], "ζ = 1/2": [8, 8, 25, 25, 27, 27, 28, 28, 37, 37, 46, 46, 64, 64, 74, 74, 81, 81, 130, 130, 135, 135, 150, 150, 150, 150, 172, 172, 185, 185, 230, 230, 237, 237, 270, 270, 273, 273, 275, 275, 405, 405, 507, 507, 513, 513, 524, 524]}, "(ζ, ζ, 0)": {"ζ = 0": [-9, -9, 0, 0, 0, 27, 35, 35, 38, 42, 42, 42, 67, 67, 67, 69, 69, 70, 98, 98, 113, 147, 147, 152, 181, 181, 181, 190, 190, 190, 215, 215, 240, 240, 267, 267, 267, 276, 276, 280, 399, 406, 496, 496, 524, 526, 526, 526], "ζ = 1/8*": [-11, -6, 11, 16, 22, 29, 34, 35, 40, 41, 43, 46, 54, 56, 66, 68, 77, 78, 103, 109, 120, 144, 149, 151, 171, 179, 180, 183, 187, 188, 219, 220, 239, 239, 267, 268, 270, 275, 278, 278, 400, 406, 497, 498, 524, 524, 524, 526], "ζ = 1/4*": [-7, 10, 16, 19, 25, 28, 33, 37, 38, 39, 45, 48, 55, 57, 67, 70, 80, 80, 103, 128, 134, 134, 144, 154, 156, 173, 174, 182, 184, 185, 226, 227, 237, 238, 264, 268, 269, 275, 275, 281, 403, 406, 500, 503, 517, 519, 522, 525], "ζ = 1/2": [4, 22, 22, 22, 22, 32, 32, 32, 34, 34, 54, 54, 57, 59, 59, 77, 82, 84, 87, 87, 114, 152, 152, 163, 171, 173, 179, 180, 180, 186, 230, 230, 238, 238, 256, 261, 268, 268, 282, 283, 406, 406, 501, 506, 513, 513, 515, 522]}, "(ζ, ζ, ζ)": {"ζ = 0": [-9, -9, 0, 0, 0, 27, 35, 35, 38, 42, 42, 42, 67, 67, 67, 69, 69, 70, 98, 98, 113, 147, 147, 152, 181, 181, 181, 190, 190, 190, 215, 215, 240, 240, 267, 267, 267, 276, 276, 280, 399, 406, 496, 496, 524, 526, 526, 526], "ζ = 1/12*": [-10, -10, 11, 11, 23, 26, 34, 34, 41, 42, 42, 45, 57, 57, 67, 68, 76, 76, 103, 103, 118, 146, 146, 153, 174, 180, 180, 186, 186, 189, 218, 218, 239, 239, 267, 267, 269, 277, 277, 278, 400, 406, 497, 497, 524, 525, 525, 525], "ζ = 1/4*": [9, 9, 17, 23, 23, 30, 33, 33, 41, 41, 48, 50, 50, 52, 73, 76, 76, 77, 114, 114, 135, 142, 142, 143, 162, 174, 174, 180, 180, 187, 230, 230, 237, 237, 266, 266, 267, 277, 278, 278, 404, 406, 503, 503, 514, 519, 519, 522], "ζ = 1/2": [23, 23, 23, 23, 23, 23, 48, 48, 48, 48, 48, 48, 55, 55, 55, 55, 98, 98, 121, 121, 121, 121, 121, 121, 178, 178, 178, 178, 178, 178, 236, 236, 236, 236, 272, 272, 272, 272, 272, 272, 407, 407, 511, 511, 511, 511, 511, 511]}}, "density_of_states": {"bin_width_cm-1": 40, "percent_of_modes": [19, 16, 6, 10, 12, 8, 11, 1, 0, 0, 4, 0, 9, 3], "percent_imaginary": 0.5}, "mean_frequency_cm-1": null, "zero_point_energy_meV_per_atom": null, "vibrational_entropy_J_per_K_mol_atoms": null, "isochoric_heat_capacity_J_per_K_mol_atoms": null}, "ground_state": {"method": "r²SCAN", "program": "our DFT code", "energy_above_hull_meV_per_atom": 27, "magnetic_order": "none"}, "notes_on_the_results": {"notes": ["There are imaginary modes at 1 of the 4 wavevectors that were calculated. The lowest calculated mode is 9i cm⁻¹ at Γ. It has 100% of its kinetic energy on Ag. Ag moves furthest. So the crystal would probably distort at 0 K, unless zero-point motion prevents it. Heat can make such a structure stable, which harmonic phonons can't show.", "The optical frequencies at Γ are without the shift of the longitudinal modes, which takes none above the highest.", "The sums over the modes don't count as values, since they need every mode to be real. With every imaginary mode, which is 0.5% of all, taken as a real one of the same size, the sums over the zone give a mean frequency of 189 cm⁻¹, a zero-point energy of 35.1 meV per atom, and at 298 K an entropy of 40.0 and a heat capacity of 22.5 J/(K·mol of atoms). The lowest gap in the spectrum runs from 190 to 215 cm⁻¹.", "The remaining notes are on the crystal's structure and ground state.", "The crystal lies 27 meV per atom above another structure of this formula, a measured one (COD 1510028) in space group Pmn2_1."]}, "run_times": {"this_property": ["Our DFT code, r²SCAN single point (16 atoms, 128 k-points): 36 s on 4 vCPUs (AMD EPYC).", "Our DFT code, r²SCAN single point, 22 runs: from 19 s (16 atoms, 128 k-points) to 69 s (32 atoms, 64 k-points) on 16 vCPUs (AMD EPYC), summing to 15 min.", "Our DFT code, r²SCAN DFPT permittivity and Born charges with their ground state (16 atoms, 5×5×5 k-mesh, further k-points of its own for the field's response): 48 s on 16 vCPUs (AMD EPYC).", "phonopy, phonon spectrum and thermal properties from given force constants (16 atoms): 2 s on 4 vCPUs (AMD EPYC).", "phonopy, phonon density of states from given force constants (16 atoms): 1 s on 4 vCPUs (AMD EPYC).", "phonopy, phonon dispersion from given force constants (16 atoms): 2 s on 4 vCPUs (AMD EPYC).", "Together these used 4.4 vCPU-hours."]}}